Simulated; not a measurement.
{"formula": "K2MnSi4O10", "space_group": "P-1", "property": "band gap", "method": {"name": "HSE06, without phonons or spin–orbit coupling", "program": "dft"}, "notes": ["Excitations within a partly filled d shell can absorb light far below this gap.", "The remaining notes are on the crystal's structure and ground state.", "r²SCAN+U can choose the wrong magnetic order, or give one to a crystal that really has none."], "caution": "The crystal's structure or ground state is in some doubt; see the notes after the results.", "values": {"band_gap_eV": 4.16, "gap_type": "direct", "valence_top_at": "Γ", "conduction_bottom_at": "Γ", "least_direct_gap_eV": 4.16, "sizes_of_the_largest_moments_within_atomic_spheres_μB": {"Mn": 4.14}}, "structure": {"cell": {"a": 7.121, "b": 8.225, "c": 10.097, "alpha": 104.54, "beta": 101.35, "gamma": 113.29}, "sites": [["K", "2i", 0.1726, 0.3109, 0.499], ["K", "2i", 0.2306, 0.7331, 0.917], ["Mn", "2i", 0.2486, 0.1981, 0.0909], ["Si", "2i", 0.1132, 0.8775, 0.2393], ["Si", "2i", 0.2755, 0.6019, 0.2941], ["Si", "2i", 0.311, 0.1277, 0.7591], ["Si", "2i", 0.424, 0.8108, 0.6316], ["O", "2i", 0.0781, 0.1247, 0.6919], ["O", "2i", 0.0834, 0.9199, 0.0936], ["O", "2i", 0.1144, 0.6728, 0.2133], ["O", "2i", 0.1742, 0.3788, 0.2247], ["O", "2i", 0.2775, 0.9185, 0.6642], ["O", "2i", 0.2903, 0.659, 0.4647], ["O", "2i", 0.3409, 0.0384, 0.3685], ["O", "2i", 0.3788, 0.169, 0.9269], ["O", "2i", 0.4502, 0.7051, 0.739], ["O", "2i", 0.4816, 0.2844, 0.7115]], "relaxed_in": "r²SCAN+U (U = 1.7 eV on Mn)", "starting_structure": "a guess, made by putting other elements into another crystal's structure, and relaxing or resizing it with learned potentials"}, "ground_state": {"method": "r²SCAN+U", "program": "dft", "energy_above_hull_meV_per_atom": 0, "band_gap_eV": 3.14, "magnetic_order": "ferromagnetic", "kind_of_order_is_decided_in_this_method": false}, "notes_on_the_results": {"notes": ["Both edges belong to the majority spin.", "The remaining notes are on the crystal's structure and ground state.", "The magnetic order is undecided, since the lowest states are too close to rank with confidence.", "The gap depends on the order: in r²SCAN+U and on the same k-points, another state, with opposed spins and no net moment, has a gap that is 0.16 eV wider."], "on_the_method": {"known_error": "We have no test on such salts of divalent manganese, and in our tests on ten ionic halides without moments, to which it gave 4 to 6 eV, HSE06 was 1.1 to 2.6 eV narrower than the measured band gap."}}, "run_times": {"this_property": ["HSE06 single point with band energies (34 atoms, 18 k-points, bands at 6 k-points, spin-polarised): 71 s on 16 vCPUs (Intel Xeon)."]}}